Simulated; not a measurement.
{"formula": "GdTiO3", "space_group": "Pnma", "property": "core-level shift in X-ray photoemission", "of": {"line": "O 1s", "reference": "IrO₂, in space group 136"}, "method": {"name": "r²SCAN without a U or spin–orbit coupling, with a core electron taken out of one atom in a supercell of 80 atoms, and the valence electrons relaxed (ΔSCF). Our own script subtracts the reference crystal's result", "program": "VASP 6.6.1, with our DFT code and pydefect 0.10.1 for a charged supercell's images", "known_error": "Our only tests on magnets were ten lines of Fe, Co, Ni, NiO, Co₃Sn₂S₂, CuBi₂O₄ and VN (to which r²SCAN gives moments), of which divalent Cu's lay 1.5 eV below the measured one, and the others from 0.7 below to 0.4 above, while in ionic oxides without moments most lines were about 1 eV too high."}, "notes": ["The hole leaves the supercell charged. The screening part includes a correction of +0.36 eV for its periodic images, with the electrons' permittivity of 5.8 to 6.0 that our DFT code gives in PBEsol+U.", "Counted from the valence band's top, as the known error's measurements of such crystals are too, a shift tells as much of that top as of the atom's charge. Counted from the Fermi level, as most spectra are, the line would lie higher by up to that top's real distance from the conduction band. The top is r²SCAN's, whose error differs between kinds of state, so a small shift between two crystals with unlike tops may be the functional's.", "The f states of Gd are treated as ordinary bands, without spin–orbit coupling or a correction for their correlation. If they lie at the valence band's top, the energy, which is counted from there, is less sure than usual.", "A positive shift is a higher binding energy than the reference's. The initial-state part is from the level's depth in the ground state, and the screening part is positive where the hole is screened less well than in the reference. Satellites, vibrations and surfaces are left out.", "The level's depth is from the crystal's own cell, and the screening part from two runs of the supercell with the same settings, with the hole and without. There the hole's atom is a species of its own, and the others may have softer PAW files.", "The reference was calculated at its measured structure.", "The remaining notes are on the crystal's structure and ground state.", "In our tests on oxides, the gap in r²SCAN with a U missed measured ones by 0.5 eV on average, and was about as often too wide as too narrow.", "r²SCAN+U can choose the wrong magnetic order, or give one to a crystal that really has none."], "caution": "Some of these results are doubtful; see the notes after them.", "structure": {"cell": {"a": 5.747, "b": 7.658, "c": 5.39}, "sites": [["Gd", "4c", 0.0733, 0.25, 0.4778], ["Ti", "4a", 0, 0, 0], ["O", "4c", 0.4643, 0.25, 0.6157], ["O", "8d", 0.1921, 0.5551, 0.6933]], "relaxed_in": "r²SCAN+U (U = 1.4 eV on Ti)", "starting_structure": "a calculated one from the Materials Project"}, "values": {"binding_energy_shift_eV": null, "counted_from": "the valence band's top", "reference_counted_from": "the Fermi level"}, "ground_state": {"method": "r²SCAN+U", "program": "our DFT code", "energy_above_hull_meV_per_atom": 0, "magnetic_order": "ferrimagnetic"}, "notes_on_the_results": {"notes": ["Without any hole, VASP's electrons ended with other moments, and so not in the crystal's own state. These numbers are that other state's, and aren't counted as this crystal's values.", "These are the figures that aren't counted. O1: 530.99 eV, which is 0.99 higher than in IrO₂: −0.11 from the level's depth in the ground state, and +1.09 from the screening of the hole. O2: 531.02 eV, which is 1.02 higher than in IrO₂: −0.07 from the level's depth in the ground state, and +1.08 from the screening of the hole.", "The spins were started in the crystal's ferrimagnetic order, but without its U. The reference, IrO₂, is calculated with no moments allowed, so any shift includes what the moments themselves do.", "The remaining notes are on the crystal's structure and ground state.", "The lowest calculated mixture of competing phases rests on the fitted energy of Ti, with which that metal's compounds are usually off by 0.1 eV for each of its atoms, and seldom by over 0.3. Alloys and other metal-rich compounds of Ti are left out in r²SCAN+U, and one of them might lower the mixture."]}, "run_times": {"this_property": ["Our DFT code, PBEsol+U DFPT permittivity and Born charges with their ground state (20 atoms, 144 k-points, spin-polarised): 9.1 min on 16 vCPUs (AMD EPYC).", "pydefect, image-charge correction: 1 s on 4 vCPUs (AMD EPYC).", "Its runs, timed or not, include those on its reference."]}}